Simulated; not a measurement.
{"property": "adsorption energy", "adsorbate": "Ti(OiPr)4", "adsorbate_name": "tetraisopropoxotitanium", "adsorbate_formula": "C12H28O4Ti", "surface": "a free monolayer of h-BN", "series": ["Adsorption of compounds of Ti on a free monolayer of h-BN, changing the ligands", "Adsorption of Ti(OiPr)4 on layered materials, changing the material"], "definition": "The energy of the slab with one adsorbate, less those of the relaxed clean slab and the free adsorbate, so that a negative one means binding. It has no zero-point, thermal or spin–orbit term.", "method": "Plane-wave PAW DFT, with a dipole correction and Gaussian smearing of 0.01 eV, extrapolated to none. r²SCAN+rVV10 relaxed the slabs at a cutoff of 570 eV with the Γ point. rev-vdW-DF2, RPBE-D3, HSE06-D3 and ωB97M-V are self-consistent single points on those structures, at 510 eV (570 for ωB97M-V). D3 is the dftd3 library's, with zero damping for RPBE and Becke–Johnson damping for HSE06. The free adsorbate is in a box, at Γ, relaxed from a conformer that the learned potential OrbMol chose. The DFT code's cutoffs are the middle of a smooth edge, and its single points have its search for lower electronic states. The slab's runs have no spin, and that with the adsorbate was tested for a magnetic state.", "slab": "The sheet has the bulk crystal's lattice, and one atom is held so that it can't drift. Its cell has 25 B and 25 N, and one adsorbate on one side, which is 0.74 per nm².", "search": "The learned potential PET-MAD with D3 and another learned potential proposed poses from 240 starts and 48 further moves. DFT took a few steps in 10 trials, and went on to relax 4. The search was for the whole molecule, and didn't look for its reactions, whose products may lie much lower. Starts were put in contact, so a barrier may lie between the gas and a structure here.", "known_errors": "Against 9 measured energies of hydrocarbons, N₂ and CO on graphite or graphene, r²SCAN+rVV10 passed our check. It missed them by 0.01 eV on average (3% of their mean), and changes between like cases by 0.02 eV (7%). The other methods' errors in the energies were 6% in rev-vdW-DF2 and 6% in RPBE-D3. None of those adsorbates had Ti, so this case counts as unchecked. In 76 adsorptions of molecules on silicon and, less often, its oxide and nitride, mostly weak ones, the mean differences from our values corrected to CCSD(T) were 8% (0.05 eV) for r²SCAN+rVV10, 10% for rev-vdW-DF2, 12% for ωB97M-V, 15% for RPBE-D3 and 17% for HSE06-D3. In 70 random cases, two searches that were at least as thorough as this one differed by over 0.05 eV in five (by up to 1.2 eV, or about 50%), and in a sixth only one of them found a minimum with the molecule whole. So a lower structure is missed in a few per cent or more. In 25 cases, 1.3 to 2 times the area moved the energy by 0.02 eV on average (1%), and 0.19 at most. In 27 cases on nine crystalline faces, a slab half as thick again moved it by 0.01 eV on average (1%) and 0.08 at most, but on rutile TiO₂(110) the thickness moved it by up to 0.3 eV (12%).", "adsorption_energy_eV": {"r²SCAN+rVV10": -0.89, "rev-vdW-DF2": -0.83, "RPBE-D3": -0.87, "HSE06-D3": -0.97, "ωB97M-V": -1.07}, "agreement": "The 5 functionals agree on the sign. They span 0.24 eV, or 27% of r²SCAN+rVV10's value.", "log10_of_the_desorption_rate_per_s": {"about": "Only an estimate, which takes the binding energy for the barrier. Its prefactor of 1e16 per second is assumed, and could be off by two or three powers of ten. Each 0.1 eV of error in the energy is about another, and r²SCAN+rVV10 mostly binds too strongly, so the true rate is probably higher, and may lie outside the range. A reaction may come first.", "150 °C": {"r²SCAN+rVV10": 5, "range_over_the_functionals": [3, 6]}, "300 °C": {"r²SCAN+rVV10": 8, "range_over_the_functionals": [7, 9]}}, "in_r²SCAN+rVV10": {"geometry": {"about": "A bond here is a distance within 0.4 Å of the sum of two covalent radii, or 0.3 Å with H.", "binding": "No atom of it is within bonding distance of the surface, and it has no ordinary hydrogen bond.", "pair_that_comes_nearest_to_a_bond_ang": {"adsorbate Ti to surface N": 3.67}, "height_of_its_lowest_O_over_the_outermost_B_and_N_ang": 2.96, "its_most_changed_bonds_free_and_adsorbed_ang": {"Ti–O": [[1.814, 1.803], [1.801, 1.811], [1.806, 1.814], [1.796, 1.795]]}, "largest_move_in_the_slab_but_for_H_ang": {"N": 0.06}, "shortest_distance_to_its_periodic_images_ang": 3.98}, "parts_of_the_energy_eV": {"straining_the_slab": 0.01, "straining_the_adsorbate": 0.03, "between_its_periodic_images_without_the_slab": -0.02, "joining_the_two_in_those_shapes": -0.91}, "rVV10's_term_within_the_whole_eV": -0.64, "bader_charges_e": {"net_on_the_adsorbate's_atoms": -0.02}, "dipole_of_the_free_adsorbate_debye": 1.78, "shift_of_the_vacuum_level_on_adsorption_eV": -0.51, "structure": {"about": "In Å, from the slab's nearest atom, with z along the outward normal.", "cell_ang": [[12.503, 0.0, 0.0], [-6.251, 10.828, 0.0], [0.0, 0.0, 24.0]], "adsorbate": ["Ti 3.83 -0.68 3.68", "C 3.22 -1.30 7.76", "C 3.92 -0.40 6.76", "C 5.41 -0.27 7.03", "O 3.71 -0.91 5.46", "H 2.16 -1.38 7.53", "H 3.65 -2.30 7.72", "H 3.33 -0.91 8.77", "H 3.46 0.60 6.80", "H 5.87 -1.26 7.02", "H 5.88 0.34 6.27", "H 5.58 0.18 8.01", "C 0.89 -2.61 3.69", "C 0.85 -1.13 3.36", "C 0.30 -0.28 4.49", "O 2.15 -0.68 3.01", "H 1.33 -3.17 2.87", "H 1.49 -2.77 4.59", "H -0.12 -2.99 3.87", "H 0.22 -0.98 2.47", "H 0.29 0.78 4.21", "H -0.72 -0.58 4.74", "H 0.93 -0.40 5.38", "C 5.49 -3.83 4.46", "C 5.87 -2.91 3.31", "C 7.11 -2.07 3.61", "O 4.78 -2.06 2.99", "H 6.31 -4.52 4.68", "H 5.27 -3.24 5.35", "H 4.61 -4.41 4.20", "H 6.06 -3.52 2.42", "H 6.95 -1.48 4.51", "H 7.31 -1.39 2.78", "H 7.98 -2.72 3.75", "C 5.39 2.88 4.52", "C 4.55 2.30 3.39", "C 3.09 2.73 3.49", "O 4.66 0.90 3.40", "H 5.39 3.97 4.47", "H 6.42 2.53 4.44", "H 4.99 2.57 5.48", "H 4.96 2.65 2.43", "H 3.00 3.81 3.39", "H 2.50 2.26 2.70", "H 2.68 2.43 4.45"], "nearest_atoms_of_the_slab": ["B 0.00 0.00 0.00", "N 1.25 -0.72 -0.03", "N 5.00 1.44 0.00", "N 5.00 -2.89 -0.03", "B 3.75 2.16 0.01", "B 5.00 -4.33 0.01", "B 6.25 -2.16 0.01", "B 6.25 2.16 0.03", "N 2.50 1.44 0.01", "N 6.25 -5.05 0.02", "N 3.75 3.61 0.03", "N 7.50 -2.89 0.02", "N -1.25 -0.72 0.02", "N 6.25 3.61 0.05", "B 7.50 -4.33 0.03", "B 1.25 -2.16 0.01", "B 5.00 4.33 0.04", "B 1.25 2.16 0.02", "N 6.25 -0.72 0.01", "B -1.25 -2.17 0.04", "B 7.50 0.00 0.03", "N 2.50 -2.89 0.03", "B 2.50 0.00 0.01", "N 0.00 -2.89 0.04", "B 3.75 -2.16 0.02", "N 8.75 -0.72 0.04", "B 8.75 -2.17 0.04", "N 1.25 3.61 0.03"]}}, "orbital_levels_from_the_vacuum_eV": {"about": "A thin slab's edges differ from a thick crystal's, and may be those of either face. An empty level within 1.2 eV of the vacuum is left out.", "r²SCAN+rVV10": {"clean_slab_over_the_whole_zone": {"highest_filled": -6.03}, "free_adsorbate": {"highest_filled": -6.15, "lowest_empty": -1.46}, "clean_slab_on_the_mesh": {"highest_filled": -6.44}, "with_the_adsorbate_on_the_mesh": {"highest_filled": -5.91, "lowest_empty": -1.37, "shares_of_those_on_the_adsorbate": [0.09, 1.0]}}, "HSE06": {"clean_slab_over_the_whole_zone": {"highest_filled": -6.57}, "free_adsorbate": {"highest_filled": -6.95}, "clean_slab_on_the_mesh": {"highest_filled": -7.0}, "with_the_adsorbate_on_the_mesh": {"highest_filled": -6.5, "shares_of_those_on_the_adsorbate": [0.02]}}}, "runs_below": "They are those on the slab with its adsorbate, and any that ran out of memory. The references' had like inputs, and are left out with their warnings. The first steps were stopped after six on purpose, which the DFT code can call a failure.", "run_times": ["relaxations with a learned potential, and not DFT (95 atoms): 54 s on one shared H100.", "search for poses with the learned potential PET-MAD-S 1.6.0 and D3 (95 atoms): 1,763 s on 16 vCPUs (Intel Xeon).", "r²SCAN+rVV10 first steps from several poses in the DFT code, 3 runs (95 atoms): 107 to 531 s each on 8 vCPUs (AMD EPYC, Intel Xeon).", "r²SCAN+rVV10 relaxation, 4 runs (95 atoms): 86 to 135 s each on 8 vCPUs (AMD EPYC).", "r²SCAN+rVV10 single point, 2 runs (95 atoms): 86 to 129 s each on 8 vCPUs (AMD EPYC).", "rev-vdW-DF2 and RPBE single points (95 atoms): 22 s on 8 vCPUs (AMD EPYC).", "HSE06 single point (95 atoms): 394 s on 8 vCPUs (Intel Xeon).", "ωB97M-V single point (95 atoms): 397 s on 8 vCPUs (AMD EPYC)."]}